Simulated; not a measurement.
{"step": "CCHCHCHC* → CHCHC* + CHC*", "face": "Ru(0001)", "about": "Part of a network of reactions for the thermal atomic layer deposition of Ru on itself. The slab was cut from the crystal at rev-vdW-DF2's lattice (a = 2.711, c = 4.276 Å), and is 6.4 Å thick, with its lowest 50% of atoms held. In rev-vdW-DF2's tests of this slab with Cl, CO and an adatom, a finer k-mesh than the energies' moved an energy of adsorption by up to 0.01 eV (0.5%), a wider cell (where the site was the same) by 0.01 eV (0.6%), and more held layers by 0.07 eV (3.3%), where the percentages are of those energies' mean size.", "method": "Plane-wave PAW DFT in our DFT code. rev-vdW-DF2 made the structures and vibrations, from starts that learned potentials proposed, and r²SCAN+rVV10, optB88-vdW and RPBE are single points on those structures. optB88-vdW is close kin to rev-vdW-DF2, so their agreement shows little, and RPBE has no dispersion, so it binds large fragments too weakly. A star marks what is adsorbed. Each fragment is alone in its cell on a clean face, where a film that grows is crowded and rough. Energies are electronic, with no zero-point energy unless they say so. The slab is Ru64, with its lowest 32 atoms held, in a cell of 1.02 nm² by 22.5 Å, with a dipole correction. Its k-mesh is 2×2 shifted for structures and 3×3 shifted for energies, which are extrapolated from a Gaussian smearing of 0.2 eV. Each energy had a search for lower electronic states. rev-vdW-DF2's also tested for a magnet, and the other methods have spin only where it found one. Wavenumbers are with the slab held still, so by the reduced mass the stretch of a bond to one of its atoms is too low, by up to about half where that atom is much the lighter. Reactants and products are each at their lowest found, and apart, from runs that aren't among those timed here. Atoms count as bonded within 1.22 times the sum of their covalent radii plus 0.1 Å, and hollows of different stacking aren't told apart.", "search": "The learned potential PET-MAD began 18 scans and 40 guesses with the bonds half made, and refined the lowest, which it also tried at 24 other places. Another learned potential climbed from 32 copies of the lowest tops. DFT tried 1 of the lowest paths, and a lower one may exist. Moves between sites and conformers are taken to be faster than the step. One calculator jumped between all these structures, which is the likely cause of any warning on its trajectory's energy.", "known_errors": ["Against 15 barriers of small molecules on Ru, Rh, Ir and NiAl, derived from measurements (three are those of functionals that match molecular beams, one of them RPBE), the mean absolute error was 0.41 eV (46% of the mean size) in rev-vdW-DF2, 0.50 (55%) in r²SCAN+rVV10, 0.35 (39%) in optB88-vdW and 0.16 (18%) in RPBE. On average rev-vdW-DF2 put the 7 from the gas 0.56 eV (77%) too low, the 5 splittings on the surface 0.29 eV (31%) too low and the 3 recombinations 0.28 eV (22%) too high. In rev-vdW-DF2, 29 differences between them of over 0.2 eV (0.87 on average) were 58% off, and 86% had the right sign. So rev-vdW-DF2 missed our pass mark (0.2 eV and 25%, with differences under 50% off and 85% right in sign). RPBE met it. Trends between faces are barely tested. No measured case had a halogen, a precursor or a large ligand, or was on Mo or a silicide.", "A random 162 steps were searched again on PET-MAD alone, about three times as hard and from another seed. In rev-vdW-DF2 its top was over 0.1 eV lower (about 14% of a typical barrier) in 24, and that much higher in 11. Only 10 of the lower ones were converged saddles that lead to the products, and those were at most 0.5 eV lower.", "As a test of the program alone, VASP made r²SCAN+rVV10 single points on the same structures for 1099 steps of smaller fragments without spin. Its barriers differed from our DFT code's by a mean 0.004 eV (0.6% of their mean size), and by at most 0.03."], "outcome": "The top is a saddle that was converged on DFT's forces, with a negative curvature along its mode. DFT relaxations from its two sides gave the structures before and after it. Those could stop at 0.05 eV/Å, so either may be a shelf and no true minimum.", "top_above_the_reactants_eV": {"rev-vdW-DF2": 1.7, "r²SCAN+rVV10": 1.73, "optB88-vdW": 1.79, "RPBE": 1.82, "range": "0.12 eV, 7% of their mean size (0.09 eV without RPBE)"}, "reaction_energy_eV": {"rev-vdW-DF2": 0.61, "r²SCAN+rVV10": 0.53, "optB88-vdW": 0.71, "RPBE": 0.67, "range": "0.18 eV, 29% of their mean size (0.18 eV without RPBE)", "signs": "agree"}, "rates": {"about": "By transition-state theory, at kT/h over the highest in free energy of the top and the two sides, with no tunnelling, diffusion or count of equivalent paths. Where two fragments meet, a constant is per site, and is to be multiplied by both coverages. The adsorbate's atoms vibrate harmonically on a rigid slab, with imaginary modes and those under 50 cm⁻¹ raised to that, which understates the entropy of what is loosely bound.", "°C": [200, 300, 400], "forward": {"rev-vdW-DF2_zero_point_change_to_the_top_eV": -0.12, "rev-vdW-DF2_prefactor_over_the_top_at_300_°C_per_s": "7.3e+12", "log10_rate_constant_per_s": {"rev-vdW-DF2": [-4.0, -1.0, 1.1], "r²SCAN+rVV10": [-4.3, -1.2, 0.9], "optB88-vdW": [-5.0, -1.8, 0.4], "RPBE": [-5.2, -2.0, 0.3], "range": [1.2, 1.0, 0.8], "range_without_RPBE": [1.0, 0.8, 0.7]}}, "backward": {"rev-vdW-DF2_zero_point_change_to_the_top_eV": 0.01, "rev-vdW-DF2_prefactor_over_the_top_at_300_°C_per_s": "4.4e+12", "log10_rate_constant_per_s": {"rev-vdW-DF2": [0.9, 3.0, 4.4], "r²SCAN+rVV10": [-0.2, 2.1, 3.6], "optB88-vdW": [0.9, 3.0, 4.4], "RPBE": [0.4, 2.5, 4.0], "range": [1.1, 0.9, 0.8], "range_without_RPBE": [1.1, 0.9, 0.8]}}}, "in_rev-vdW-DF2": {"apart": {"CCHCHCHC*": "C to 3 Ru (×2); C to 1 Ru (×2)", "CHC*": "C to 3 Ru (×2)", "CHCHC*": "C to 3 Ru; C to 1 Ru; C to 2 Ru"}, "along_the_path": {"before": {"eV_against_the_top_on_the_structures_mesh": -1.71, "parting_C4–C6_Å": 1.42, "bonded": "C to 3 Ru (×2); C to 1 Ru (×2)"}, "top": {"eV_against_the_top_on_the_structures_mesh": 0.0, "parting_C4–C6_Å": 2.1, "bonded": "C to 3 Ru (×2); C to 1 Ru (×2); C to 2 Ru"}, "after": {"eV_against_the_top_on_the_structures_mesh": -0.71, "parting_C4–C6_Å": 3.13, "bonded": "C to 3 Ru (×4); C to 1 Ru"}}, "at_the_top": {"bonds_to_the_slab_Å": {"C1–Ru(s)": [2.01, 2.01, 2.1], "C2–Ru(s)": [2.16], "C4–Ru(s)": [2.17, 2.22], "C6–Ru(s)": [2.04], "C8–Ru(s)": [1.98, 2.0, 2.24]}, "own_bonds_Å": {"C1–C2": 1.44, "C2–H3": 1.1, "C2–C4": 1.45, "C4–H5": 1.1, "C6–H7": 1.09, "C6–C8": 1.36}, "bader_charge_e": -1.22, "bader_charges_e": {"C1": -0.47, "C2": -0.07, "H3": 0.07, "C4": -0.3, "H5": 0.05, "C6": -0.21, "H7": 0.12, "C8": -0.4}, "work_function_eV": {"clean": 5.3, "with_it": 4.62}, "d_band_centre_of_the_bonded_atoms_when_clean_eV": -1.46, "largest_move_of_a_slab_atom_Å": 0.19, "wavenumbers_cm-1": "403i 206 269 290 368 444 458 480 488 512 529 640 667 789 863 905 1005 1105 1141 1272 1329 2946 3034 3128", "structure_Å": "C1 0.00 0.00 1.31; C2 -1.11 -0.40 2.12; H3 -1.03 -1.16 2.90; C4 -2.42 0.12 1.75; H5 -3.26 -0.23 2.37; C6 -2.29 2.19 2.04; H7 -2.75 2.39 3.01; C8 -1.15 2.51 1.37; Ru(s) 0.06 1.61 0.10; Ru(s) 1.38 -0.81 0.10; Ru(s) -1.42 -0.87 0.04; Ru(s) -2.78 1.55 0.17; Ru(s) -1.35 4.01 0.06"}}, "run_times": ["a search for a fragment's poses with the learned potential PET-MAD (72 atoms): 224 s on 16 vCPUs (AMD EPYC).", "a search for a step's saddles with the learned potential PET-MAD (72 atoms): 506 s on 16 vCPUs (AMD EPYC).", "rev-vdW-DF2 search for a saddle and its ends in our DFT code, with the learned potential PET-MAD choosing the steps (72 atoms): 301 s on 16 vCPUs (AMD EPYC).", "rev-vdW-DF2 relaxation of a slab in our DFT code (64 atoms): 29 s on 16 vCPUs (AMD EPYC).", "rev-vdW-DF2 single point on a slab in our DFT code, with a search for lower electronic states, 3 runs (64 to 72 atoms): 16 to 310 s each on 16 vCPUs (AMD EPYC).", "r²SCAN+rVV10 single point on a slab in our DFT code, with a search for lower electronic states, 2 runs (64 to 72 atoms): 116 to 130 s each on 16 vCPUs (AMD EPYC).", "optB88-vdW single point on a slab in our DFT code, with a search for lower electronic states, 2 runs (64 to 72 atoms): 32 to 36 s each on 16 vCPUs (AMD EPYC).", "RPBE single point on a slab in our DFT code, with a search for lower electronic states, 2 runs (64 to 72 atoms): 24 to 35 s each on 16 vCPUs (AMD EPYC).", "searches for saddles and their ends with a learned potential, and not DFT (72 atoms): 21 s on one shared H100.", "rev-vdW-DF2 force constants of an adsorbate by finite differences in our DFT code, 2 runs (72 atoms): 273 s each on 16 vCPUs (AMD EPYC)."]}